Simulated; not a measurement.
{"formula": "IrPt2B2", "space_group": "C2/m", "property": "optical response and colour of a metal", "method": {"name": "r²SCAN", "program": "dft", "known_error": "In our tests on 21 metals, its reflectance near 633 nm missed the measured one by 4 percentage points in the median, but by 19 to 28 in copper, TiN and AuAl₂, and in an earlier test by 38 in VN."}, "notes": ["The spectrum is that of independent particles, without local fields or spin–orbit coupling. The free electrons' damping isn't calculated, but taken as 0.1 eV. The transitions between bands are smeared by 0.1 eV, and their lifetimes, which would smooth peaks and dips, are left out.", "A reflectance is a flat surface's at normal incidence, and the colour is that of its mirror reflection in daylight. They and ε are means over polarisations. The film is free-standing and has that mean ε, and the sunlight is AM1.5G. The sphere is far smaller than the wavelength, and a value for a range is a mean over photon energy.", "The lowest plasmon is taken as the first energy at which ε₁ rises through zero with an ε₂ under 2, or under 5 if that zero is sharp."], "structure": {"cell": {"a": 12.499, "b": 3.569, "c": 5.593, "beta": 102.45}, "sites": [["Ir", "4i", 0.2261, 0, 0.1945], ["Pt", "4i", 0.0972, 0, 0.7004], ["Pt", "4i", 0.4347, 0, 0.7526], ["B", "4i", 0.2551, 0, 0.5803], ["B", "4i", 0.3828, 0, 0.0819]], "relaxed_in": "r²SCAN", "starting_structure": "a calculated one from the Alexandria database"}, "values": {"unscreened_plasma_energy_of_free_electrons_eV": 4.64, "least_unscreened_plasma_energy_over_polarisations_eV": 3.85, "polarisation_of_plasmon_and_onset": "in the direction in which the crystal conducts best", "lowest_plasmon_eV": null, "interband_onset_eV": null, "reflectance_percent": {"450 nm": 47, "550 nm": 49, "633 nm": 52, "650 nm": 53}, "permittivity_at_633_nm": {"ε1": 0.69, "ε2": 19}, "interband_ε2": {"0.5 eV": 38, "0.75 eV": 31, "1 eV": 34, "1.25 eV": 29, "1.5 eV": 25, "2 eV": 18, "3 eV": 14, "5 eV": 10}, "colour_CIELAB": {"L*": 76, "a*": 1, "b*": 3, "C*": 3}, "sunlight_absorbed_by_an_opaque_piece_percent": 44, "daylight_through_a_10_nm_film_percent": 25, "width_of_hyperbolic_range_eV": 0.0, "absorption_of_a_small_sphere_in_water_um2_per_um3": {"400 to 700 nm": 14, "700 to 1350 nm": 4.8}, "mean_interband_ε2_from_800_to_2500_nm": 31}, "ground_state": {"method": "r²SCAN", "program": "dft", "energy_above_hull_meV_per_atom": 75, "magnetic_order": "none"}, "notes_on_the_results": {"notes": ["The free electrons' plasma energy is 4.64 eV (5.1 along b, 4.9 nearly perpendicular to the bc plane and 3.9 at 4° from c). The plasmon is given for light polarised in the direction in which the crystal conducts best. That polarisation's ε₁ first rises through zero at 0.86 eV, but with an ε₂ of 29 that is too damped to count as a plasmon. That polarisation has no plasmon up to 24 eV.", "For light polarised in the direction in which the crystal conducts best, the ε₂ of the transitions between bands is already over 1 at 0.3 eV, the lowest energy that is looked at, so no onset is given.", "At 633 nm, by axis, ε is −0.91 + 15i at 42° from a, −0.36 + 20i along b and 3.3 + 22i at 29° from c. Depending on the polarisation, the reflectance runs from 50 to 54%, a contrast of 4 points.", "The absorption of a small sphere of it in water has no strong, clear peak between 0.5 and 5 eV, but rises to 42 μm² per μm³ by 5 eV. The sphere's plasmon needs ε₁ near −3.5 and a small ε₂.", "From 0.66 eV to 2.04 eV, ε₁ is negative for one polarisation and positive for another, and that is the widest of several such stretches. But to count as hyperbolic it has to be larger in size than ε₂ in both, and no such range is 0.05 eV wide. Within that stretch it comes nearest at 1.16 eV, where ε is −17 + 34i at 30° from a and 14 + 30i at 18° from c."]}, "run_times": {"this_property": ["r²SCAN single point with independent-particle optics (10 atoms, 540 k-points, 270-point k-mesh for the optics, 130 bands, k·p interpolation between the k-points): 32 s on 16 vCPUs (AMD EPYC)."]}}